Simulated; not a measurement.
{"formula": "Sr2CaLa", "space_group": "P4mm", "property": "relaxed structure and formation energy", "method": {"name": "r²SCAN", "program": "dft", "known_error": "On alloys and other crystals with few anions or none in our tests, it missed measured formation enthalpies by 0.05 eV per atom and volumes by 1.5% on average. Its competing phases and elements may have used any of our builds. Put on one zero, their energies agreed within 0.13 meV per atom in nine of ten, but about one magnetic run in fifty ended in another state."}, "notes": ["A learned potential took the relaxation's first steps, and DFT finished it. No distortion of lower symmetry was looked for, except any that an order of spins or orbitals brings, so the crystal may be unstable against one.", "The hull is built from a list of measured and predicted phases of these elements, in the same method. Most of those were relaxed by a learned potential and then loosely by DFT, which in a few left the potential's cell as it was.", "The states at the Fermi level are averaged over about 0.1 eV.", "A label such as Sr1 counts that element's sites, in the structure's order.", "r²SCAN can give a metal moments that are too large, or that the real one lacks, and can choose the wrong order."], "structure": {"cell": {"a": 3.994, "c": 12.139}, "sites": [["Sr", "1a", 0, 0, 0], ["Sr", "1b", 0.5, 0.5, 0.2769], ["Ca", "1a", 0, 0, 0.5312], ["La", "1b", 0.5, 0.5, 0.7425]], "relaxed_in": "r²SCAN", "before_relaxation": {"source": "a calculated one from the Alexandria database", "space_group": "P4mm", "cell": {"a": 4.107, "c": 10.973}, "sites": [["Sr", "1a", 0, 0, 0], ["Sr", "1b", 0.5, 0.5, 0.2846], ["Ca", "1a", 0, 0, 0.5353], ["La", "1b", 0.5, 0.5, 0.7512]]}}, "values": {"formation_energy_eV_per_atom": 0.072, "energy_above_hull_meV_per_atom": 80, "cohesive_energy_eV_per_atom": 2.33, "band_gap_eV": 0.0, "states_at_fermi_level_per_eV_per_atom": 0.77, "unenhanced_sommerfeld_coefficient_mJ_per_K2_per_mol_of_atoms": 1.82, "density_g_per_cm3": 3.04, "volume_Å3_per_atom": 48.4, "magnetic_order": "antiferromagnetic", "kind_of_order_is_decided_in_this_method": true, "net_moment_μB_per_formula_unit": 0.0, "dimensions_of_bonding": 3, "is_polar": true, "nearest_neighbours_Å": {"Ca–La": 3.81, "Sr–Sr": 3.99}, "neighbours": {"Sr1": "8 Sr (4 at 3.99 and 4 at 4.39 Å) and 4 La at 4.21 Å [cuboctahedron]", "Sr2": "8 Sr (4 at 3.99 and 4 at 4.39 Å) and 4 Ca at 4.18 Å [cuboctahedron]", "Ca": "4 La at 3.81 Å, 4 Ca at 3.99 Å and 4 Sr at 4.18 Å [cuboctahedron]", "La": "4 Ca at 3.81 Å, 4 La at 3.99 Å and 4 Sr at 4.21 Å [cuboctahedron]"}, "energy_above_that_mixture_meV_per_atom": 80}, "notes_on_the_results": {"notes": ["The formation energy is relative to fcc Sr (ferromagnetic in r²SCAN, unlike the real metal; the moments lower that metal by about 8 meV per Sr atom), fcc Ca and double hcp La.", "Another structure of this formula, one built by analogy with a form of CaLaMg₂, in space group Fm-3m, lies 53 meV per atom above the crystal."]}, "run_times": {"relaxation_and_ground_state": ["The learned potential PET-MAD, first guess at the structure, which DFT may not use (4 atoms): 11 s on 4 vCPUs (AMD EPYC).", "r²SCAN single point, 24 runs: from 7 s (4 atoms, 196 k-points, light settings) to 2.2 min (8 atoms, 128 k-points, spin-polarised, light settings) on 4 vCPUs (Intel Xeon), summing to 21 min.", "r²SCAN relaxation, 2 runs (4 atoms, 196 k-points, spin-polarised): 2.0 min (5 steps) and 3.7 min (7 steps) on 4 vCPUs (Intel Xeon).", "r²SCAN relaxation, 7 runs (spin-polarised): from 17 s (8 atoms, 98 k-points, 2 steps) to 1.7 min (8 atoms, 98 k-points, 9 steps) on 16 vCPUs, summing to 6.1 min.", "r²SCAN single point with band energies (8 atoms, 512 k-points, bands at 77 k-points, spin-polarised): 37 s on 16 vCPUs (AMD EPYC).", "Together these used 3.6 vCPU-hours."]}}